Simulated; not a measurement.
{"formula": "SrSO4", "space_group": "Pnma", "property": "point defect", "of": {"defect": "Li on Sr's site"}, "method": {"name": "DD-RSH-CAM supercell at one k-point, with the atoms held where r²SCAN left them after a search in PBEsol, and corrected for its size", "program": "VASP 6.6.1, with our DFT code for the band gap and the permittivities, and pydefect 0.10.1 for the correction", "known_error": "Four deep acceptors' levels were 0.4 to 1.2 eV deeper than measured."}, "notes": ["Charges from +1 to −1 were calculated, in a supercell of 96 atoms whose images lie 10.8 Å apart. There, at one mean-value k-point, away from Γ, VASP relaxed eight defect structures with PBEsol, and then, with r²SCAN, the best at each charge that the defect held. A relaxation stops, often at its first step in the second functional, once it is predicted to gain under 4 meV more in the first or 8 meV in the second, and that gain is counted. One that runs out of steps may have up to 50 meV left. The size correction (after Kumagai and Oba) uses a static permittivity of 8 to 38 by axis.", "Only the nearest neighbours are listed, so longer bonds may be left out.", "In our tests on nine oxides of Zn, Cd or main-group metals, DD-RSH-CAM's gap was always wider than the measured one, by 0.7 eV on average. So this gap may be too wide, and levels may lie nearer one edge or both than is given.", "The remaining notes are on the crystal's structure and ground state.", "The gap in r²SCAN is typically 20 to 30% too narrow, by our tests."], "caution": "Some of these results are doubtful; see the notes after them.", "structure": {"cell": {"a": 8.361, "b": 5.353, "c": 6.883}, "sites": [["Sr", "4c", 0.1838, 0.25, 0.1572], ["S", "4c", 0.0629, 0.25, 0.6842], ["O", "4c", 0.1952, 0.25, 0.542], ["O", "4c", 0.4057, 0.25, 0.9095], ["O", "8d", 0.0781, 0.0249, 0.8104]], "relaxed_in": "r²SCAN", "starting_structure": "a measured one from the Crystallography Open Database"}, "values": {"host_band_gap_eV": 10.68, "stable_charges": [0, -1], "further_charges_may_be_stable": true, "transition_levels": [{"charges": "0/-1", "above_valence_band_eV": 2.26, "below_conduction_band_eV": 8.42}]}, "ground_state": {"method": "r²SCAN", "program": "our DFT code", "energy_above_hull_meV_per_atom": 0, "magnetic_order": "none"}, "notes_on_the_results": {"notes": ["VASP then ran DD-RSH-CAM on three of the defect's structures and on the perfect cell, with the atoms held. Those are the states that were stable in r²SCAN or might become so, and the hybrid hasn't tested any other charge. The valence-band top is the perfect cell's highest level, moved by r²SCAN's step from its k-point to the true top, and the gap of 10.7 eV is DD-RSH-CAM's by our DFT code. DD-RSH-CAM's share of exact exchange falls from 100% at short range to 37% at long range, which is the inverse of the crystal's electronic permittivity, and is half way between at 0.3 Å.", "As the Fermi level rises through the gap, the defect's charge goes from 0 to −1. (0/−1) lies 2.26 eV above the valence-band top and 8.42 eV below the conduction-band bottom. No positive state was found to be stable in the gap (but no starting structure put a second hole into the first one's distortion).", "Counting from the valence-band top, the study from r²SCAN's energies, in HSE06's gap of 8.1 eV, has (0/−1) at 1.65 eV. That puts (0/−1) 6.44 eV below HSE06's conduction-band bottom. That study's energy at a charge of 0 isn't plain r²SCAN's, whose self-interaction tends to spread a carrier. The trapped hole's energy is taken from its orbital, as calculated in the same structure without that carrier.", "At a charge of −1, it has 3 O at 1.97 Å, where Sr had 10 O at 2.52 to 2.97 Å (of which 7 O are now 2.76 to 3.82 Å away), and lies 1.0 Å off the site. At a charge of 0, with one unpaired electron and 90% of the atoms' spin on two O, it has 3 O at 1.94 to 1.97 Å, where Sr had 10 O at 2.52 to 2.97 Å (of which 7 O are now 2.76 to 3.81 Å away), and lies 1.0 Å off the site.", "At a charge of 0, DD-RSH-CAM leaves a force of 1.6 eV/Å, net of any in the perfect cell, on an atom, so that state might gain up to some tenths of an eV by relaxing. With self-interaction taken out, the study in r²SCAN traps a hole 1.65 eV from the valence-band top, at a charge of 0. Methods can differ by half an eV or more on such a carrier, even on one structure.", "Another form of this crystal is 2 meV per atom lower, so this one may be unstable to a distortion that this supercell can't hold."]}, "run_times": {"this_property": ["Our DFT code, r²SCAN DFPT permittivity and Born charges with their ground state (24 atoms, 36 k-points, further k-points of its own for the field's response): 15 s on 16 vCPUs (AMD EPYC).", "Our DFT code, RPA@r²SCAN dielectric matrix at one q-point with its ground state (24 atoms, 2 k-points, 1,285 empty bands, 150 eV screening cutoff): 31 s on 16 vCPUs (AMD EPYC).", "Our DFT code, DD-RSH-CAM single point (24 atoms, 24 k-points): 75 s on 16 vCPUs (Intel Xeon).", "Our DFT code, DD-RSH-CAM's screened stand-in single point with band energies (24 atoms, 24 k-points, bands at 3 k-points): 69 s on 16 vCPUs (AMD EPYC).", "Our DFT code, r²SCAN single point (24 atoms, 36 k-points): 10 s on 4 vCPUs (AMD EPYC).", "Our DFT code, HSE06 single point with band energies (24 atoms, 24 k-points, bands at 3 k-points): 70 s on 16 vCPUs (AMD EPYC).", "Our DFT code, r²SCAN single point with band energies (24 atoms, 90 k-points, bands at 4 k-points): 19 s on 4 vCPUs (AMD EPYC).", "Our DFT code, r²SCAN DFPT Γ-point phonons, permittivity and Born charges with their ground state (24 atoms, 36 k-points, further k-points of its own for the field's response): 47 s on 16 vCPUs (AMD EPYC).", "pydefect, finite-size charge corrections, 19 runs: 2 to 4 s each on 4 vCPUs (AMD EPYC), summing to 54 s.", "Its runs, timed or not, include those on the perfect crystal, and the semilocal search for the defect's structures."]}}